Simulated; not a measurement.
{"formula": "Ba2HfSnO6", "space_group": "Fm-3m", "property": "elastic stiffness", "method": {"name": "r²SCAN, from the stresses under strains of about 1% with the atoms relaxed, at 0 K", "program": "dft", "known_error": "In our tests of r²SCAN on semiconductors and insulators without moments, the bulk modulus was typically 6% from the measured one (167 crystals), and the shear modulus 4%, mostly too high (57)."}, "notes": ["The constants are the independent ones, in Voigt's notation.", "The first three moduli are a polycrystal's, as Hill's means of Reuss's and Voigt's bounds, and they give the sound speeds and the Debye temperature. The hydrostatic bulk modulus is a single crystal's, in the limit of zero pressure. The minimum conductivity is Cahill's estimate of what vibrations alone would carry in the same solid fully disordered, at high temperature, and isn't the crystal's.", "An elastically stable crystal can still have unstable vibrations.", "The values leave out spin–orbit coupling.", "The remaining notes are on the crystal's structure and ground state.", "The gap in r²SCAN is typically 20 to 30% too narrow, by our tests."], "structure": {"cell": {"a": 8.304}, "sites": [["Ba", "8c", 0.25, 0.25, 0.25], ["Hf", "4a", 0, 0, 0], ["Sn", "4b", 0.5, 0.5, 0.5], ["O", "24e", 0.2505, 0, 0]], "relaxed_in": "r²SCAN", "starting_structure": "a calculated one from the Alexandria database"}, "values": {"bulk_modulus_GPa": 166, "shear_modulus_GPa": 103, "young_modulus_GPa": 257, "poisson_ratio": 0.24, "elastically_stable": true, "elastic_constants_GPa": {"C11": 309, "C12": 94.6, "C44": 101}, "density_g_per_cm3": 7.75, "hydrostatic_bulk_modulus_GPa": 166, "bulk_modulus_bounds_GPa": [166, 166], "shear_modulus_bounds_GPa": [103, 104], "universal_anisotropy_index": 0.01, "bulk_over_shear_modulus": 1.61, "young_moduli_along_x_y_z_GPa": [265, 265, 265], "linear_compressibilities_along_x_y_z_per_TPa": [2.01, 2.01, 2.01], "longitudinal_sound_speed_km_per_s": 6.27, "transverse_sound_speed_km_per_s": 3.65, "mean_sound_speed_km_per_s": 4.05, "debye_temperature_K": 497, "minimum_lattice_thermal_conductivity_W_per_m_K": 1.3}, "ground_state": {"method": "r²SCAN", "program": "dft", "energy_above_hull_meV_per_atom": 0, "magnetic_order": "none"}, "run_times": {"this_property": ["r²SCAN relaxation in a fixed cell for the elastic constants, 2 runs (10 atoms, 5×5×5 k-mesh, 3 steps): 14 to 15 s each on 4 vCPUs (AMD EPYC)."]}}